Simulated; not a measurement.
{"material": "P-3m1 PtSe₂(0001) on C2/c Y₂SiO₅(20-1)", "family": "metals on semiconductors and insulators", "design": {"substrate": "Y2SiO5", "film": "PtSe2", "fit": 1}, "method": "One abrupt interface between two stoichiometric slabs in vacuum, at 0 K, with the film strained to the substrate. Indices are on the axes of each space group's standard setting. Each crystal was relaxed beforehand in r²SCAN+rVV10 in VASP. The learned potential PET-MAD ranked its faces and endings, and with D3 chose the arrangement, and but for magnetic metals and some other magnets set the film's thinning and inner displacements and each slab's far face, which DFT holds as they are. r²SCAN+rVV10 in our DFT code (PAW, 480 eV, dipole correction) relaxed up to 6 Å on each side of the interface, and the same atoms of each slab alone, for up to three pairs of endings. The values are those of the pair with the highest work of separation less the cost of its two cuts, which is the potential's less what the bare slabs gain in DFT. Band edges are those of the unstrained bulk crystals in HSE06, plus any spin–orbit shift from r²SCAN in VASP, lined up by the atoms' potentials in each slab's middle, and followed to the interface along any field there.", "check_against_measurements": {"summary": "The barriers were compared with published measurements on 249 pairs, whatever face was measured and with a pair's two barriers related by its measured gap, and were 0.45 eV off for electrons and 0.53 for holes (root mean square), with the largest misses on wide gaps. Their differences between two substrates under one metal beat predicting none, though for electrons only narrowly without the gaps of over 5 eV, but those between two metals on one substrate didn't: they were 0.44 eV off against 0.38, though 70% of those measured at 0.2 eV or more had the right sign. The works were compared with those of 62 pairs, mostly from liquid drops on ceramics or glass and then raised by 28% (the median by which the solid metals' calculated surface energies exceed their liquids' measured surface tensions), and were 0.76 J/m² too high on average, most of all on nitrides, SiC and diamond, and their differences were worse than predicting none (1.04 against 0.54 J/m²). The dipole is unchecked. Where two metals' barriers were calculated to differ by 0.65 eV or more, the measured difference was typically a third of that, so a ranking of metals is the calculation's, and may not hold in real contacts. The 25 electron barriers that were calculated at 0.6 eV or less, with 1.5 eV or more for holes, were 0.5 eV too low on average. About a fifth of the library was added after this comparison: most of its magnets, ordered alloys and semimetals, every crystal of over 24 atoms, and those with Pr, Nd or a noble gas. Eleven electron barriers with those metals, seven of them Cr's, were then 0.77 eV off, or 0.43 without Cr on BN, which was 2.2 eV too low. Three more were stopped unfinished.", "properties": {"electron barrier": {"bar": "missed, with an error in a change of substrate of 0.63 eV, against a bar of 0.40 and 1.31 for predicting no change", "least_change_taken_as_resolved": "0.65 eV"}, "hole barrier": {"bar": "missed, with an error in a change of substrate of 0.80 eV, against a bar of 0.40 and 1.71 for predicting no change", "least_change_taken_as_resolved": "0.8 eV"}}, "failed": {"a barrier's change between two metals on one substrate": "an error of 0.44 eV, against a bar of 0.40 and 0.38 for predicting no change", "work of separation": "an error in a change of 1.04 J/m², against a bar of 0.45 and 0.54 for predicting no change"}}, "known_limit": "Against measurements of liquid metals on crystals with a gap, this method's works of separation did worse than predicting no change. They are those of ideal, clean faces, and can be many times the measured ones, above all on diamond, SiC and nitrides. Our DFT code often warns that a k-mesh, which is shifted off Γ, lacks the crystal's symmetry. For 107 bulk crystals with that warning, the HSE06 gaps were within 0.1 eV of VASP's. Its effect on the slabs is untested.", "warnings": ["Only those faces of Y₂SiO₅ that have small cells were tried, so it may have one of lower energy.", "Nothing tests how far the two crystals would react in time, or whether this interface could be grown. Other faces, endings or oxygen contents can give very different values."], "caution": "Some of these results are doubtful; see the notes after them.", "substrate": {"formula": "Y2SiO5", "space_group": "C2/c", "lattice_lengths_A": [14.412, 6.704, 10.377], "face": "(20-1)", "cells_in_the_ending": 1, "outer_planes_before_relaxing": "O, YO at 1.0 Å, YSiO₂ at 1.5 Å, O at 1.6 Å", "on_the_relaxed_bare_face": "each element's outermost atom lies at a depth of 0.0 Å for O, 0.9 Å for Y and 1.1 Å for Si", "hse06_gap_eV": 6.56, "r2scan_rvv10_gap_without_spin_orbit_coupling_eV": 5.42, "spin_orbit_coupling_included": true, "bare_ionisation_energy_eV": 7.45, "bare_electron_affinity_eV": 0.89}, "film": {"formula": "PtSe2", "space_group": "P-3m1", "lattice_lengths_A": [3.73, 3.73, 5.346], "face": "(0001)", "cells_in_the_ending": 1, "outer_planes_before_relaxing": "Se, Pt at 1.3 Å, Se at 2.6 Å", "on_the_relaxed_bare_face": "each element's outermost atom lies at a depth of 0.0 Å for Se and 1.3 Å for Pt", "note": "The lattice lengths are the unstrained crystal's, and the bare levels the strained film's.", "bare_work_function_eV": 4.95}, "fit": "5 cells of PtSe₂(0001) on 1 of Y₂SiO₅(20-1), with [1-100] along [010], in 59.9 Å² and 141 atoms; the film is strained by +3.8% and −4.2% in the plane and +0.8% along its normal", "values": {"electron_barrier_eV": 4.08, "hole_barrier_eV": 2.48, "work_of_separation_J_per_m2": 0.48, "shortest_distance_across_A": 2.75, "interface_dipole_eV": -0.02}, "standard_errors": {"electron_barrier_eV": 0.09, "hole_barrier_eV": 0.09, "interface_dipole_eV": 0.09}, "definitions": {"electron_barrier_eV": "The substrate's conduction edge less the Fermi level.", "hole_barrier_eV": "The Fermi level less the substrate's valence edge.", "work_of_separation_J_per_m2": "The energy to part the interface into two relaxed slabs, with the film still strained.", "shortest_distance_across_A": "The shortest distance between an atom of the substrate and one of the film.", "interface_dipole_eV": "How far joining raises the film's levels against the substrate's, from where a common vacuum level puts them.", "standard_errors": "Rough allowances for tied endings, a field in a slab, charge in r²SCAN's bands or a semimetal's gap on the k-mesh. They aren't statistical, and leave out the method's own error."}, "search": ["the learned potential PET-MAD, with D3's dispersion, relaxed 32 placings, and has a work of separation of 0.53 J/m² for this one", "Y₂SiO₅ ends, before relaxing and in one cell of its face, in O, YO at 1.0 Å, YSiO₂ at 1.5 Å, O at 1.6 Å", "PtSe₂ ends, before relaxing and in one cell of its face, in Se, Pt at 1.3 Å, Se at 2.6 Å"], "other_endings": [], "bonding": "shortest distance across 2.75 Å (Se–O, the film's atom first); contacts within 1.17 times their covalent radii and 0.7 Å of both atoms' shortest: Se–Y 3.3 per nm² at 3.01–3.21 Å", "structure": {"cell_A": [[6.704, 0.0, 0.0], [-3.352, 8.938, 0.0], [0.0, 0.0, 50.4]], "symbols": "O O Y O Si Y O O O O Y Si O Y O O O O Y O Si Y O O O O Y Si O Y O O O O Y O Si Y O O O O Y Si O Y O O O O Y O Si Y O O O O Y Si O Y O O O O Y O Si Y O O O O Y Si O Y O O O O Y O Si Y O O O O Y Si O Y O O Se Pt Se Se Pt Se Se Pt Se Se Pt Se Se Pt Se Se Pt Se Se Pt Se Se Pt Se Se Pt Se Se Pt Se Se Pt Se Se Pt Se Se Pt Se Se Pt Se Se Pt Se", "substrate_atoms": 96, "positions_from_the_learned_potential_A": [[3.13, 0.92, 7.29], [0.35, 5.81, 7.84], [-1.75, 5.24, 8.23], [-1.77, 7.51, 8.25], [2.76, 1.95, 8.44], [0.36, 7.99, 8.42], [2.53, 8.72, 8.67], [3.58, 3.39, 8.32], [3.18, 6.13, 9.26], [3.43, 1.19, 9.77], [5.62, 1.94, 9.31], [3.66, 7.71, 9.24], [1.22, 2.35, 8.91], [1.45, 4.76, 9.4], [-0.76, 4.15, 9.78], [0.81, 6.86, 10.39], [-2.51, 8.21, 10.68], [-0.61, 1.83, 11.34], [1.71, 1.26, 11.49], [1.45, 3.86, 11.67], [0.59, 7.22, 11.95], [-0.81, 4.04, 12.01], [3.84, 4.97, 12.11], [-0.07, 8.68, 12.22], [3.36, 2.42, 12.57], [-0.44, 6.15, 12.6], [-2.5, 7.12, 12.69], [2.74, 3.92, 12.7], [1.94, 7.29, 12.9], [5.06, 0.92, 13.09], [0.65, 0.38, 13.3], [-0.98, 2.97, 13.96], [2.37, 4.36, 14.21], [4.0, 6.96, 14.88], [1.71, 6.41, 15.08], [5.29, 0.04, 15.28], [-0.61, 3.41, 15.47], [0.85, 0.22, 15.49], [2.91, 1.18, 15.58], [0.01, 4.91, 15.61], [-0.01, 7.56, 16.11], [0.44, 2.36, 16.14], [2.5, 3.32, 16.23], [3.96, 0.13, 16.24], [4.77, 3.5, 16.44], [-1.71, 6.06, 16.63], [2.7, 5.52, 16.84], [-2.37, 8.11, 17.5], [4.33, 0.57, 17.75], [2.7, 3.16, 18.42], [4.99, 2.62, 18.62], [-1.94, 5.18, 18.82], [-2.74, 8.55, 19.01], [2.5, 5.36, 19.03], [0.44, 6.33, 19.11], [-0.01, 1.12, 19.14], [0.01, 3.77, 19.65], [2.91, 7.5, 19.68], [0.85, 8.47, 19.77], [-0.61, 5.27, 19.78], [-1.41, 8.64, 19.98], [1.71, 2.27, 20.17], [4.0, 1.73, 20.38], [2.37, 4.32, 21.04], [-0.98, 5.71, 21.29], [0.65, 8.31, 21.96], [-1.64, 7.76, 22.16], [1.94, 1.39, 22.36], [2.77, 4.75, 22.55], [4.23, 1.54, 22.55], [-0.4, 2.56, 22.54], [3.36, 6.27, 22.62], [6.6, 0.03, 23.0], [3.87, 3.72, 23.14], [-0.77, 4.64, 23.24], [0.58, 1.49, 23.27], [1.49, 4.83, 23.6], [1.71, 7.42, 23.74], [-0.61, 6.84, 23.9], [4.19, 0.46, 24.55], [0.78, 1.86, 24.82], [-0.75, 4.55, 25.48], [1.47, 3.94, 25.86], [1.2, 6.4, 26.28], [3.68, 0.95, 26.0], [-1.08, 6.73, 25.94], [3.44, 7.5, 25.43], [3.18, 2.51, 26.01], [3.49, 5.25, 26.81], [-0.8, 8.87, 26.57], [0.42, 0.73, 26.82], [2.75, 6.72, 26.72], [4.98, 1.13, 26.96], [4.96, 3.42, 27.05], [0.36, 2.87, 27.38], [3.18, 7.72, 27.9], [4.15, 4.47, 43.11], [2.98, 2.68, 41.79], [5.16, 2.68, 40.49], [3.87, 4.47, 37.8], [2.71, 2.69, 36.48], [4.9, 2.68, 35.17], [3.6, 4.48, 32.49], [2.42, 2.69, 31.17], [4.6, 2.71, 29.92], [-2.56, 8.05, 43.11], [2.98, 6.26, 41.79], [-1.55, 6.26, 40.49], [-2.84, 8.05, 37.8], [2.71, 6.26, 36.48], [-1.81, 6.26, 35.17], [3.57, 8.06, 32.49], [2.43, 6.26, 31.17], [-2.05, 6.24, 29.88], [0.79, 6.26, 43.11], [-0.37, 4.47, 41.79], [1.81, 4.47, 40.49], [0.51, 6.26, 37.8], [-0.65, 4.47, 36.48], [1.54, 4.47, 35.17], [0.27, 6.26, 32.47], [-0.91, 4.48, 31.2], [1.27, 4.5, 29.86], [0.79, 2.68, 43.11], [6.33, 0.9, 41.79], [1.81, 0.9, 40.49], [0.51, 2.69, 37.8], [6.06, 0.9, 36.48], [1.54, 0.9, 35.17], [0.27, 2.66, 32.49], [5.78, 0.88, 31.16], [1.26, 0.88, 29.89], [4.15, 0.9, 43.11], [-0.37, 8.05, 41.79], [1.81, 8.05, 40.49], [3.87, 0.9, 37.8], [-0.65, 8.05, 36.48], [1.54, 8.05, 35.17], [3.61, 0.89, 32.47], [-0.91, 8.04, 31.19], [1.23, 8.03, 29.87]], "relaxed_positions_A": [[3.13, 0.92, 7.29], [0.35, 5.81, 7.84], [-1.75, 5.24, 8.23], [-1.77, 7.51, 8.25], [2.76, 1.95, 8.44], [0.36, 7.99, 8.42], [2.53, 8.72, 8.67], [3.58, 3.39, 8.32], [3.18, 6.13, 9.26], [3.43, 1.19, 9.77], [5.62, 1.94, 9.31], [3.66, 7.71, 9.24], [1.22, 2.35, 8.91], [1.45, 4.76, 9.4], [-0.76, 4.15, 9.78], [0.81, 6.86, 10.39], [-2.51, 8.21, 10.68], [-0.61, 1.83, 11.34], [1.71, 1.26, 11.49], [1.45, 3.86, 11.67], [0.59, 7.22, 11.95], [-0.81, 4.04, 12.01], [3.84, 4.97, 12.11], [-0.07, 8.68, 12.22], [3.36, 2.42, 12.57], [-0.44, 6.15, 12.6], [-2.5, 7.12, 12.69], [2.74, 3.92, 12.7], [1.94, 7.29, 12.9], [5.06, 0.92, 13.09], [0.65, 0.38, 13.3], [-0.98, 2.97, 13.96], [2.37, 4.36, 14.21], [4.0, 6.96, 14.88], [1.71, 6.41, 15.08], [5.29, 0.04, 15.28], [-0.61, 3.41, 15.47], [0.85, 0.22, 15.49], [2.91, 1.18, 15.58], [0.01, 4.91, 15.61], [-0.01, 7.56, 16.11], [0.44, 2.36, 16.14], [2.5, 3.32, 16.23], [3.96, 0.13, 16.24], [4.77, 3.5, 16.44], [-1.71, 6.06, 16.63], [2.7, 5.52, 16.84], [-2.37, 8.11, 17.5], [4.33, 0.57, 17.75], [2.7, 3.16, 18.42], [4.99, 2.62, 18.62], [-1.94, 5.18, 18.82], [-2.74, 8.55, 19.01], [2.5, 5.36, 19.03], [0.44, 6.33, 19.11], [-0.01, 1.12, 19.14], [0.01, 3.77, 19.65], [2.91, 7.5, 19.68], [0.85, 8.47, 19.77], [-0.61, 5.27, 19.78], [-1.41, 8.64, 19.98], [1.71, 2.27, 20.17], [4.0, 1.73, 20.38], [2.37, 4.32, 21.04], [-0.98, 5.71, 21.29], [0.65, 8.31, 21.96], [-1.64, 7.76, 22.16], [1.94, 1.39, 22.36], [2.77, 4.75, 22.56], [4.23, 1.54, 22.55], [-0.4, 2.57, 22.53], [3.37, 6.26, 22.64], [6.6, 0.03, 23.0], [3.87, 3.71, 23.15], [-0.79, 4.64, 23.23], [0.58, 1.49, 23.26], [1.48, 4.83, 23.59], [1.71, 7.42, 23.74], [-0.61, 6.84, 23.9], [4.18, 0.46, 24.55], [0.76, 1.87, 24.82], [-0.75, 4.54, 25.47], [1.46, 3.94, 25.84], [1.21, 6.39, 26.28], [3.67, 0.94, 26.01], [-1.07, 6.72, 25.93], [3.44, 7.52, 25.45], [3.16, 2.5, 26.02], [3.51, 5.26, 26.82], [-0.81, 8.86, 26.58], [0.42, 0.73, 26.8], [2.75, 6.72, 26.73], [4.97, 1.13, 26.97], [4.95, 3.41, 27.02], [0.35, 2.88, 27.37], [3.16, 7.72, 27.93], [4.13, 4.47, 43.15], [2.96, 2.68, 41.83], [5.14, 2.68, 40.53], [3.85, 4.47, 37.84], [2.69, 2.68, 36.52], [4.88, 2.68, 35.21], [3.6, 4.48, 32.51], [2.42, 2.7, 31.19], [4.61, 2.72, 29.93], [-2.57, 8.04, 43.15], [2.96, 6.26, 41.83], [-1.56, 6.26, 40.53], [-2.85, 8.05, 37.84], [2.69, 6.26, 36.52], [-1.82, 6.26, 35.21], [3.57, 8.07, 32.5], [2.43, 6.27, 31.2], [-2.05, 6.24, 29.89], [0.78, 6.26, 43.15], [-0.39, 4.47, 41.83], [1.79, 4.47, 40.53], [0.5, 6.26, 37.84], [-0.66, 4.47, 36.52], [1.53, 4.47, 35.21], [0.27, 6.27, 32.5], [-0.91, 4.48, 31.24], [1.27, 4.5, 29.89], [0.78, 2.68, 43.15], [6.32, 0.89, 41.83], [1.79, 0.9, 40.53], [0.5, 2.68, 37.84], [6.04, 0.9, 36.52], [1.53, 0.9, 35.21], [0.27, 2.65, 32.51], [5.79, 0.89, 31.17], [1.28, 0.89, 29.89], [4.13, 0.9, 43.15], [-0.39, 8.04, 41.83], [1.79, 8.05, 40.53], [3.85, 0.9, 37.84], [-0.66, 8.05, 36.52], [1.53, 8.05, 35.21], [3.61, 0.9, 32.48], [-0.91, 8.04, 31.21], [1.24, 8.03, 29.87]], "largest_force_eV_per_A": 0.076}, "notes_on_the_results": {"warnings": ["PtSe₂ has few states at its Fermi level, which its faces, strain or doping can therefore move, and it's calculated without spin–orbit coupling. On this k-mesh its slab shows a gap of 0.18 eV, within which that level is unsure, and the standard errors allow half of it.", "The calculated cell of PtSe₂ differs in shape from its measured one by over 5%, so the fit and the strains may not be the real crystal's."]}, "run_times": ["structure search with the learned potential PET-MAD and D3 (141 atoms): 540 s on 16 vCPUs (AMD EPYC).", "r²SCAN+rVV10 potentials and edges of a bulk crystal in our DFT code (32 atoms): 22 s on 16 vCPUs (Intel Xeon).", "HSE06 band edges of a bulk crystal in our DFT code (32 atoms): 7 s on 60 vCPUs (AMD EPYC).", "r²SCAN+rVV10 relaxation of a slab in our DFT code, 3 runs (45 to 141 atoms): 37 to 813 s each on 16 vCPUs (Intel Xeon).", "r²SCAN+rVV10 single point of a slab in our DFT code (141 atoms): 557 s on 60 vCPUs (Intel Xeon).", "r²SCAN+rVV10 single point of a slab in our DFT code, 2 runs (45 to 96 atoms): 414 to 459 s each on 16 vCPUs (Intel Xeon)."]}